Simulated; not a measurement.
{"formula": "Y2ScAu6", "space_group": "C2/m", "property": "relaxed structure and formation energy", "method": {"name": "r²SCAN", "program": "our DFT code", "known_error": "On alloys and other crystals with few anions or none in our tests, it missed measured formation enthalpies by 0.05 eV per atom and volumes by 1.5% on average. Its competing phases and elements may have used any of our builds. Put on one zero, their energies agreed within 0.13 meV per atom in nine of ten, but about one magnetic run in fifty ended in another state."}, "notes": ["A learned potential took the relaxation's first steps, and DFT finished it. No distortion of lower symmetry was looked for, except any that an order of spins or orbitals brings, so the crystal may be unstable against one.", "The values with spin–orbit coupling rest on a further run, with no atom moved. All the others leave it out. In our tests on six compounds, our DFT code and VASP differed by 0.01 eV per atom on average in the coupling's effect on the formation energy.", "The hull is built from a list of measured and predicted phases of these elements, in the same method. Most of those were relaxed by a learned potential and then loosely by DFT, which in a few left the potential's cell as it was.", "In our tests the cohesive energies of 22 transition metals missed by 0.4 eV per atom on average, and a compound carries its elements' errors in proportion.", "The states at the Fermi level are averaged over about 0.1 eV.", "A label such as Au1 counts that element's sites, in the structure's order.", "The formation energy is relative to hcp Y (ferromagnetic in r²SCAN, unlike the real metal; the moments lower that metal by about 40 meV per Y atom), hcp Sc (ferromagnetic in r²SCAN, unlike the real metal; the moments lower that metal by about 40 meV per Sc atom) and fcc Au.", "Our list of phases has no other structure of this formula, so none was compared."], "values": {"formation_energy_eV_per_atom": -0.81, "energy_above_hull_meV_per_atom": 94, "cohesive_energy_eV_per_atom": 4.46, "band_gap_eV": 0.0, "states_at_fermi_level_per_eV_per_atom": 0.5, "unenhanced_sommerfeld_coefficient_mJ_per_K2_per_mol_of_atoms": 1.18, "density_g_per_cm3": 12.75, "volume_Å3_per_atom": 20.33, "magnetic_order": "none", "formation_energy_with_spin_orbit_eV_per_atom": -0.821, "band_gap_with_spin_orbit_eV": 0.0, "states_at_fermi_level_with_spin_orbit_per_eV_per_atom": 0.49, "dimensions_of_bonding": 3, "is_polar": false, "nearest_neighbours_Å": {"Au–Au": 2.92, "Sc–Au": 2.94, "Y–Au": 2.97}, "neighbours": {"Y": "10 Au (4 at 2.97, 4 at 3.00 and 2 at 3.14 Å) and 2 Sc at 3.68 Å", "Sc": "10 Au at 2.94 to 3.01 Å and 4 Y at 3.68 Å", "Au1": "5 Au at 2.92 to 3.08 Å, 3 Sc (1 at 2.94, 1 at 2.99 and 1 at 3.01 Å) and 2 Y at 3.00 Å", "Au2": "5 Au at 2.92 to 3.18 Å, 1 Sc at 2.95 Å and 4 Y (2 at 2.97, 1 at 3.00 and 1 at 3.14 Å)"}, "shortest_distances_of_other_pairs_Å": {"Y–Y": 3.74}, "lowest_mixture_of_other_formulas": [{"formula": "YAu2", "space_group": "I4/mmm", "share_of_atoms": 0.667, "formation_energy_eV_per_atom": -0.919, "structure_is_from": "the Materials Project"}, {"formula": "ScAu2", "space_group": "I4/mmm", "share_of_atoms": 0.333, "formation_energy_eV_per_atom": -0.874, "structure_is_from": "the Materials Project"}], "energy_above_that_mixture_meV_per_atom": 94}, "structure": {"cell": {"a": 5.162, "b": 15.876, "c": 5.146, "beta": 119.82}, "sites": [["Y", "4g", 0, 0.3351, 0], ["Sc", "2c", 0, 0, 0.5], ["Au", "4i", 0.3435, 0, 0.1735], ["Au", "8j", 0.1624, 0.1611, 0.3347]], "relaxed_in": "r²SCAN", "before_relaxation": {"source": "a calculated one from the Alexandria database", "space_group": "C2/m", "cell": {"a": 5.203, "b": 15.949, "c": 5.196, "beta": 119.82}, "sites": [["Y", "4g", 0, 0.3353, 0], ["Sc", "2c", 0, 0, 0.5], ["Au", "4i", 0.3418, 0, 0.1726], ["Au", "8j", 0.1632, 0.1619, 0.3353]]}}, "notes_on_the_results": {"notes": ["No lower state came from starting with parallel spins."]}, "run_times": {"relaxation_and_ground_state": ["The learned potential PET-MAD, first guess at the structure, which DFT may not use (9 atoms): 9 s on 4 vCPUs (Intel Xeon).", "Our DFT code, r²SCAN single point, 2 runs (9 atoms): 9 s (192 k-points, light settings) and 20 s (60 k-points, spin-polarised) on 4 vCPUs.", "Our DFT code, r²SCAN single point, 3 runs (9 atoms): from 9 s (480 k-points) to 13 s (192 k-points, spin-polarised, light settings) on 16 vCPUs, summing to 34 s.", "Our DFT code, r²SCAN relaxation (9 atoms, 240 k-points, 5 steps): 16 s on 16 vCPUs (Intel Xeon).", "Our DFT code, r²SCAN single point with band energies (9 atoms, 320 k-points, bands at 432 k-points): 10 s on 16 vCPUs (AMD EPYC).", "Our DFT code, r²SCAN single point with density of states (9 atoms, 96 k-points, 768-point k-mesh for the density of states): 14 s on 16 vCPUs (Intel Xeon).", "Our DFT code, r²SCAN+SOC single point with density of states (9 atoms, 96 k-points, 768-point k-mesh for the density of states): 36 s on 16 vCPUs (AMD EPYC).", "Together these used 32 vCPU-minutes."]}}